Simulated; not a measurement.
{"material": "amorphous Fe₆₂B₃₃W₅", "nominal_atomic_percent": {"B": 33.0, "Fe": 62.0, "W": 5.0}, "how_its_cells_were_made": "The learned potential PET-OMat-S 1.0 cooled 4 melts of about 100 atoms (starting temperature 2500 to 2700 K) at 68 to 74 K/ps, with its pressure corrected to DFT's, to 45% of their starting temperature, and then to 300 K in a few ps. VASP, in r²SCAN at one k-point, with collinear spin from a ferromagnetic start, then relaxed each glass's atoms and volume at 0 K. So fast a quench leaves more disorder than a real glass has, and the composition may really crystallise or unmix.", "cell": "Number 2 of 4. One cell's values scatter about the glass's.", "atoms_in_the_cell": {"B": 34, "Fe": 63, "W": 5}, "structure": {"method": "A learned potential's quench, relaxed in r²SCAN by VASP.", "cubic_cell_side_angstrom": 9.999, "positions_angstrom": {"B": [[4.68, 2.52, 3.0], [0.84, 4.42, 6.66], [7.87, 5.52, 6.58], [6.52, 0.09, 3.6], [6.26, 4.44, 1.26], [0.01, 3.37, 3.74], [7.23, 2.71, 8.23], [3.03, 7.54, 4.14], [7.6, 7.59, 0.35], [3.1, 7.54, 2.31], [0.87, 1.27, 7.69], [3.48, 3.79, 2.63], [1.74, 7.71, 9.13], [2.74, 4.62, 6.49], [4.49, 0.76, 0.02], [3.59, 5.1, 9.64], [9.09, 8.74, 0.58], [4.53, 0.13, 6.89], [1.67, 3.64, 2.85], [9.19, 8.33, 7.52], [1.35, 0.63, 1.85], [4.66, 7.64, 1.57], [5.71, 3.13, 7.17], [2.84, 3.39, 9.14], [8.42, 6.18, 3.59], [6.33, 2.85, 2.08], [0.37, 9.36, 4.41], [5.72, 7.44, 5.34], [5.32, 0.09, 8.58], [1.65, 8.51, 5.25], [8.58, 2.63, 4.45], [7.99, 9.69, 6.83], [5.69, 4.1, 5.56], [2.54, 1.63, 4.69]], "Fe": [[0.05, 9.89, 6.36], [9.9, 4.74, 0.61], [7.81, 5.5, 0.3], [5.87, 5.89, 7.02], [6.82, 5.71, 4.81], [8.34, 0.42, 4.79], [7.95, 1.52, 2.47], [4.18, 4.33, 7.83], [0.54, 2.81, 9.11], [2.15, 2.81, 7.32], [6.13, 9.49, 5.52], [9.16, 7.06, 1.86], [0.4, 5.31, 3.1], [7.37, 9.27, 1.71], [6.62, 1.3, 9.82], [4.25, 1.88, 8.21], [0.32, 2.5, 1.75], [7.71, 9.18, 8.91], [1.18, 7.63, 3.19], [2.75, 5.59, 3.25], [7.67, 6.68, 8.33], [3.45, 9.64, 1.48], [2.26, 1.32, 9.97], [0.02, 2.5, 6.1], [4.04, 2.85, 5.69], [3.53, 6.76, 7.69], [9.74, 7.15, 9.37], [1.24, 8.78, 0.92], [7.53, 3.32, 6.22], [4.24, 5.57, 1.53], [0.58, 1.37, 3.96], [7.63, 7.71, 6.25], [8.74, 1.41, 7.93], [1.35, 8.0, 7.22], [5.59, 8.85, 0.24], [8.17, 3.03, 0.26], [4.91, 8.49, 3.43], [4.44, 0.76, 4.38], [3.77, 8.41, 5.85], [6.42, 2.31, 4.26], [4.26, 5.76, 5.23], [2.38, 9.63, 3.66], [3.44, 7.36, 0.05], [9.64, 9.57, 2.56], [2.18, 4.02, 0.96], [1.61, 6.38, 1.05], [1.85, 3.64, 4.82], [7.4, 8.13, 3.87], [3.25, 9.33, 8.62], [0.49, 9.55, 8.8], [2.47, 0.48, 6.41], [8.88, 4.29, 8.11], [9.51, 7.51, 4.8], [5.32, 4.43, 3.38], [6.42, 1.11, 7.14], [5.56, 6.46, 9.59], [9.67, 6.29, 7.06], [2.76, 1.89, 2.62], [5.59, 8.29, 7.59], [6.25, 4.22, 8.99], [9.27, 4.79, 5.21], [9.27, 0.81, 0.43], [5.44, 0.88, 2.01]], "W": [[1.69, 6.25, 5.5], [8.06, 4.15, 2.73], [4.54, 3.03, 0.66], [1.62, 5.34, 8.53], [6.53, 6.58, 2.19]]}}, "density": {"method": "The volume that VASP's r²SCAN gave after the learned potential's quench.", "known_error": "Against 31 measured amorphous metals it was 3% high on average, and its root-mean-square error in a change was 9%.", "g_per_cm3": 7.98}}